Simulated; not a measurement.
{"formula": "BaBiSe3", "space_group": "C2/m", "property": "electric field gradients and quadrupole couplings", "method": {"name": "r²SCAN+rVV10", "program": "dft", "known_error": "In our tests on 74 crystals, 83 quadrupole couplings of various elements lay typically 10% from the measured ones, and within 25% four times in five, though small ones can be far off."}, "notes": ["The gradients are for atoms at rest. Vzz is the tensor's principal value of largest size. A coupling is the size of eQVzz/h, for the isotope's tabulated quadrupole moment Q (Stone, IAEA, INDC(NDS)-0833, 2021, and for Bi arXiv:2503.19488). A site's number counts its element's sites in the structure's order. The gradients are calculated with harder PAW data than usual, which can change the gradients at elements other than Bi by about a tenth.", "Spin–orbit coupling is left out, which can move the gradients at and beside Bi. In our tests it moved some heavy elements' by next to nothing, and Bi's in Bi₂Se₃ by over half.", "The remaining notes are on the crystal's structure and ground state.", "Without spin–orbit coupling, the gap in r²SCAN+rVV10 of a compound of Pb, Bi or Po can be far wider than the real one, as it is in PbTe and Bi₂Te₃.", "With spin–orbit coupling a gap in r²SCAN+rVV10 is usually too narrow, so it needn't be nearer the real one than the gap without."], "caution": "Some of these results are doubtful; see the notes after them.", "structure": {"cell": {"a": 15.384, "b": 5.85, "c": 8.028, "beta": 111.49}, "sites": [["Ba", "4i", 0.1132, 0, 0.3294], ["Bi", "4i", 0.3412, 0, 0.1103], ["Se", "4i", 0.1382, 0, 0.9246], ["Se", "4i", 0.3378, 0, 0.4386], ["Se", "4i", 0.4592, 0, 0.8389]], "relaxed_in": "r²SCAN+rVV10", "starting_structure": "a calculated one from the Alexandria database"}, "values": {"sites": {"Ba": {"Vzz_1e21_V_per_m2": 9.47, "asymmetry": 0.96, "isotope": "137Ba", "quadrupole_coupling_size_MHz": 54.0, "highest_NQR_line_MHz": 30.9}, "Bi": {"Vzz_1e21_V_per_m2": -35.1, "asymmetry": 0.1, "Vzz_axis": "along c (towards a neighbouring Se)", "isotope": "209Bi", "quadrupole_coupling_size_MHz": 358, "highest_NQR_line_MHz": 59.6}, "Se1": {"Vzz_1e21_V_per_m2": -19.7, "asymmetry": 0.71}, "Se2": {"Vzz_1e21_V_per_m2": 27.4, "asymmetry": 0.05}, "Se3": {"Vzz_1e21_V_per_m2": 48.8, "asymmetry": 0.57}}}, "ground_state": {"method": "r²SCAN+rVV10", "program": "dft", "energy_above_hull_meV_per_atom": 112, "magnetic_order": "none"}, "notes_on_the_results": {"notes": ["By Löwdin's projections, Bi's p orbital along the axis of Vzz holds 0.81 electrons, and the two across it 0.75 each on average. These counts move charge from anions to cations, so they compare only between sites with like neighbours, and to about 0.03 electron. In our tests an imbalance of under 0.2 electron followed the gradient poorly.", "Where the asymmetry is near 1, Vzz's sign and axis say little.", "The remaining notes are on the crystal's structure and ground state.", "The crystal lies 112 meV per atom above another structure of this formula, one from Alexandria in space group P2_12_12_1."]}, "run_times": {"this_property": ["r²SCAN+rVV10 single point with electric field gradients (10 atoms, 135 k-points, 800 eV cutoff): 42 s on 16 vCPUs (Intel Xeon).", "r²SCAN+rVV10 single point (10 atoms, 135 k-points): 12 s on 16 vCPUs (Intel Xeon).", "Together these used 14 vCPU-minutes."]}}